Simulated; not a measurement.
{"formula": "Y4NSeS2", "space_group": "P2/m", "property": "plasma frequency and Fermi velocity", "method": {"name": "r²SCAN", "program": "The DFT code and BoltzTraP2 26.3.1", "known_error": "In our tests on 28 metals, its plasma frequencies missed the measured ones by 13% in the median and were mostly too high, most of all in the magnets Fe and FeSn, at 1.7 and 2.6 times the measured."}, "notes": ["BoltzTraP2 interpolated the bands from 924 irreducible k-points. The sums over the Fermi surface are at 300 K, without spin–orbit coupling. The plasma frequency is Drude's, unscreened. All electrons are taken to have one mean free path λ, which isn't calculated. Correlations that make electrons heavier are left out."], "values": {"plasma_frequency_eV": 3.39, "rms_fermi_velocity_1e5_m_per_s": 4.99, "resistivity_times_mean_free_path_1e-16_ohm_m2": 23.2, "lowest_plasma_frequency_eV": 2.64, "highest_plasma_frequency_eV": 3.85, "resistivity_times_mean_free_path_along_best_axis_1e-16_ohm_m2": 19.4, "resistivity_times_mean_free_path_along_worst_axis_1e-16_ohm_m2": 34.7}, "structure": {"cell": {"a": 6.632, "b": 3.8, "c": 6.81, "beta": 108.86}, "sites": [["Y", "2m", 0.2378, 0, 0.786], ["Y", "2n", 0.2203, 0.5, 0.2106], ["N", "1a", 0, 0, 0], ["Se", "1f", 0, 0.5, 0.5], ["S", "1e", 0.5, 0.5, 0], ["S", "1g", 0.5, 0, 0.5]], "relaxed_in": "r²SCAN", "starting_structure": "a calculated one from the Alexandria database"}, "ground_state": {"method": "r²SCAN", "program": "dft", "energy_above_hull_meV_per_atom": 82, "magnetic_order": "none"}, "notes_on_the_results": {"notes": ["The plasma frequency is 3.85 eV along a, 3.55 along b and 2.64 normal to the ab plane, with a root mean square of 3.39. On their own k-mesh, these sums have 0.36 states per eV and atom at the Fermi level.", "The resistivity times λ is 19.4 × 10⁻¹⁶ Ω m² at 3° from a, 20.4 along b and 34.7 at 3° from the normal to the ab plane, with a harmonic mean of 23.2."]}, "run_times": {"this_property": ["r²SCAN single point with band energies, 5 runs (8 atoms, 250 k-points): from 10 s (bands at 320 k-points) to 14 s (bands at 924 k-points) on 16 vCPUs (AMD EPYC), summing to 57 s.", "BoltzTraP2, band interpolation and Boltzmann transport, 3 runs (8 atoms, 4 bands): from 3 s (126 irreducible k-points) to 6 s (924 irreducible k-points) on 4 vCPUs (AMD EPYC), summing to 12 s.", "Together these used 16 vCPU-minutes."]}}